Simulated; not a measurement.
{"formula": "Sr3Ag4Sb4", "space_group": "Immm", "property": "surface energy and work function", "of": {"face": "(1 0 0)", "termination": "Sr3Ag4Sb4, with Sr3Ag4Sb4 at 2.42 Å beneath it as cut"}, "method": {"name": "r²SCAN+rVV10 on a slab", "program": "dft", "known_error": "In our r²SCAN tests, work functions were 0.2 eV too low on average and up to 0.7 (37 faces of 16 crystals), and five elements' mean surface energies within 21% of measurement; compounds' are untested."}, "notes": ["The surface stress is rough: in our test on one face of a metal, it went from 0.8 to 1.9 N/m with the mesh and the thickness.", "The cut breaks 13.6 Sr–Sb (3.33 to 3.50 Å), 6.8 Ag–Sb (2.91 Å) and 6.8 Sr–Ag (3.40 Å) bonds per nm², for the two new faces together.", "The slab is bare and stoichiometric. A learned potential (PET-OMat) chose its cut and starting positions, from which r²SCAN+rVV10 relaxed it. A reconstruction may have been missed, and no other thickness was tried.", "The values leave out spin–orbit coupling."], "values": {"surface_energy_J_per_m2": 0.96, "work_function_eV": 3.79, "tensile_surface_stress_averaged_over_directions_N_per_m": 0.8, "outer_atoms_move_out_from_slab_middle_A": {"Sr": -0.09, "Ag": -0.2, "Sb": 0.14}}, "structure": {"cell": {"a": 4.844, "b": 7.464, "c": 15.777}, "sites": [["Sr", "2a", 0, 0, 0], ["Sr", "4j", 0.5, 0, 0.369], ["Ag", "8l", 0, 0.3086, 0.3303], ["Sb", "4h", 0, 0.1941, 0.5], ["Sb", "4i", 0, 0, 0.2171]], "relaxed_in": "r²SCAN+rVV10", "starting_structure": "a calculated one, made by putting other elements into a structure from the Materials Project or the Crystallography Open Database and relaxing it with the learned potential PET-OMat", "slab": {"atoms": 55, "thickness_A": 12.1, "surface_cell": {"a": 7.46, "b": 15.78, "gamma": 90.0}}}, "ground_state": {"method": "r²SCAN+rVV10", "program": "dft", "energy_above_hull_meV_per_atom": 7, "magnetic_order": "none"}, "run_times": {"this_property": ["The learned potential PET-OMat, first guess at the structure, which DFT may not use (11 atoms): 6 s on 4 vCPUs (AMD EPYC).", "The learned potential PET-OMat, screening and relaxations of candidate slabs, 3 runs (at most 112 atoms): from 63 s (1 face) to 5.4 min (13 faces) on 16 vCPUs (AMD EPYC), summing to 7.8 min.", "r²SCAN+rVV10 relaxation in a fixed cell, 5 runs (cell with vacuum): from 67 s (55 atoms, 15 k-points, 5 steps) to 2.7 min (44 atoms, 20 k-points, 4 steps) on 16 vCPUs (Intel Xeon), summing to 8.6 min.", "r²SCAN+rVV10 single point, 10 runs: from 30 s (11 atoms, 864 k-points) to 3.8 min (22 atoms, 432 k-points) on 16 vCPUs, summing to 17 min.", "Together these used 8.9 vCPU-hours.", "These runs were for 5 cuts of its faces together."]}}